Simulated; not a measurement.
{"formula": "BiGaRh2S6", "space_group": "P2_1/m", "property": "band gap", "method": {"name": "HSE06, without phonons or spin–orbit coupling, but for the values that name the coupling", "program": "dft"}, "notes": ["HSE06's band edges were sought on its k-mesh, at points where the ground state's bands lie at or near their edges, and where its own levels pointed to a narrower gap. So a place that symmetry doesn't fix is usually taken from those bands, and is only rough.", "The change that spin–orbit coupling makes to the gap is from HSE06 made self-consistent with it.", "Coordinates of k are in the reciprocal axes of the conventional cell."], "values": {"band_gap_eV": 1.62, "gap_type": "indirect", "valence_top_at": "zone-boundary point k = (0.5, 0, 0)", "conduction_bottom_at": "near k = (0.17, 0.31, −0.17)", "least_direct_gap_eV": 1.98, "least_direct_gap_at": "near k = (0.33, 0, −0.5)", "band_gap_with_spin_orbit_eV": 1.55, "least_direct_gap_with_spin_orbit_eV": 1.79}, "structure": {"cell": {"a": 10.569, "b": 3.668, "c": 11.506, "beta": 116.11}, "sites": [["Bi", "2e", 0.097, 0.25, 0.3704], ["Ga", "2e", 0.6622, 0.25, 0.9172], ["Rh", "2e", 0.2508, 0.25, 0.7552], ["Rh", "2e", 0.4568, 0.25, 0.3543], ["S", "2e", 0.0492, 0.25, 0.7996], ["S", "2e", 0.2504, 0.25, 0.1447], ["S", "2e", 0.457, 0.25, 0.7223], ["S", "2e", 0.6343, 0.25, 0.5693], ["S", "2e", 0.6398, 0.25, 0.1034], ["S", "2e", 0.8554, 0.25, 0.3921]], "relaxed_in": "r²SCAN", "starting_structure": "a calculated one from the Open Quantum Materials Database"}, "ground_state": {"method": "r²SCAN", "program": "dft", "energy_above_hull_meV_per_atom": 3, "band_gap_eV": 0.86, "band_gap_with_spin_orbit_eV": 0.82, "magnetic_order": "none"}, "notes_on_the_results": {"on_the_method": {"known_error": "In our tests on 13 compounds of Ru, Rh or Os without moments, to which it gave under 2.3 eV, HSE06's gap was always wider than the measured one, by 0.35 eV on average."}}, "run_times": {"this_property": ["HSE06 single point with band energies (20 atoms, 48 k-points, bands at 8 k-points): 49 s on 32 vCPUs (AMD EPYC).", "HSE06 single point with band energies (20 atoms, 15 k-points, bands at 3 k-points): 39 s on 16 vCPUs (AMD EPYC).", "HSE06+SOC single point with band energies (20 atoms, 15 k-points, bands at 3 k-points): 2.7 min on 32 vCPUs (AMD EPYC).", "Together these used 2.0 vCPU-hours."]}}